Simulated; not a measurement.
{"formula": "Y2V2O7", "space_group": "Fd-3m", "property": "effective masses", "method": {"name": "r²SCAN+U without spin–orbit coupling or phonons, as the bare bands' conductivity masses, averaged over each edge's carriers at 300 K", "program": "The DFT code and BoltzTraP2 26.3.1"}, "notes": ["The distance to the next band is the least at one k-point, among the states within 0.1 eV of the edge.", "A density-of-states mass is that of one band with both spins which would hold as many carriers.", "The moments are held in their order, which a real crystal may have lost at 300 K. Another order, even of nearly the same energy, can halve or double a heavy mass.", "These masses can depend strongly on the U, and with the same U two codes differed by a quarter in one of our tests. Real carriers in such a crystal may hop as small polarons, which are left out.", "Coordinates of k are in the reciprocal axes of the conventional cell.", "The remaining notes are on the crystal's structure and ground state.", "r²SCAN+U can choose the wrong magnetic order, or give one to a crystal that really has none.", "A U can give moments to a compound with one d electron that really has none, as it does the metal SrVO₃, and VO₂, whose ions really pair."], "caution": "Some of these results are doubtful; see the notes after them.", "values": {"electron_mass_mₑ": 0.61, "electron_density_of_states_mass_mₑ": 0.58, "effective_density_of_conduction_states_at_300_K_per_cm3": 1.1e+19, "conduction_bottom_at": "Γ", "distance_to_the_next_conduction_band_of_its_spin_eV": 0.0, "distance_to_the_conduction_bottom_of_the_other_spin_eV": 1.01, "hole_mass_mₑ": 11, "hole_density_of_states_mass_mₑ": 18, "effective_density_of_valence_states_at_300_K_per_cm3": 1.9e+21, "valence_top_at": "near k = (0.92, 0.5, 0)", "distance_to_the_next_valence_band_of_its_spin_eV": 0.0, "distance_to_the_valence_top_of_the_other_spin_eV": 1.31}, "structure": {"origin_choice": 2, "cell": {"a": 10.002}, "sites": [["Y", "16c", 0, 0, 0], ["V", "16d", 0.5, 0.5, 0.5], ["O", "8a", 0.125, 0.125, 0.125], ["O", "48f", 0.4201, 0.125, 0.125]], "relaxed_in": "r²SCAN+U (U = 1 eV on V)", "starting_structure": "a calculated one from the Materials Project"}, "ground_state": {"method": "r²SCAN+U", "program": "dft", "energy_above_hull_meV_per_atom": 40, "magnetic_order": "ferromagnetic"}, "notes_on_the_results": {"notes": ["Two bands of one spin meet at the conduction bottom.", "The gap of these bands, 0.48 eV, is well under HSE06's, 2.03, but HSE06 can overstate the gaps of such compounds, so either may be the nearer.", "The real crystal may be a metal, without these band edges.", "The remaining notes are on the crystal's structure and ground state.", "Learned potentials relaxed some other structures of this formula and put them higher, and DFT didn't calculate them, so one may still be lower."], "on_the_method": {"known_error": "We have no test on magnets or on bands as narrow as its holes', whose masses depend strongly on the functional and the U, and whose real carriers often hop as small polarons."}}, "run_times": {"this_property": ["r²SCAN+U single point with band energies, 6 runs (22 atoms, 6×6×6 k-mesh, spin-polarised): from 8 s (bands at 8 k-points) to 87 s (bands at 320 k-points) on 16 vCPUs, summing to 3.8 min.", "r²SCAN+U single point with band energies (22 atoms, 6×6×6 k-mesh, bands at 1 k-point, spin-polarised): 21 s on 4 vCPUs (AMD EPYC).", "BoltzTraP2, band interpolation and Boltzmann transport (22 atoms, 6 bands, 184 irreducible k-points): 8 s on 4 vCPUs (AMD EPYC).", "Together these used 63 vCPU-minutes."]}}